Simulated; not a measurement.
{"formula": "Cd3SeS2", "space_group": "Fdd2", "property": "point defect", "of": {"defect": "Se on Cd's site", "site": ["Cd", "16b", 0.007, 0.0815, 0.5045]}, "method": {"name": "r²SCAN+rVV10 supercell at one k-point, searched from several starting structures in PBEsol, corrected for its size, and set against HSE06's band edges", "program": "VASP 6.6.1, with our DFT code for the band edges and the permittivity, and pydefect 0.10.1 for the correction"}, "notes": ["The remaining notes are on the crystal's structure and ground state.", "The gap in r²SCAN+rVV10 is typically 20 to 30% too narrow, by our tests."], "caution": "Some of these results are doubtful; see the notes after them.", "values": {"host_band_gap_eV": 1.89, "stable_charges": [2, 1, 0, -1, -2], "transition_levels": [{"charges": "+2/+1", "above_valence_band_eV": 0.33, "below_conduction_band_eV": 1.56}, {"charges": "+1/0", "above_valence_band_eV": 0.64, "below_conduction_band_eV": 1.25}, {"charges": "0/-1", "above_valence_band_eV": 1.75, "below_conduction_band_eV": 0.14}, {"charges": "-1/-2", "above_valence_band_eV": 1.88, "below_conduction_band_eV": 0.01}], "formation_energy_with_fermi_level_at_valence_band_top_eV": {"+2": 0.68, "+1": 1.01, "0": 1.65, "-1": 3.4, "-2": 5.28}, "formation_energy_with_fermi_level_in_mid_gap_eV": 1.65, "growth_for_these_energies": {"favours_the_defect": "most", "chemical_potentials_from_elements_at_0_K_eV": {"Se": 0.0, "Cd": -1.45}, "in_equilibrium_with": ["elemental Se", "solid CdSe from the Materials Project"]}, "opposite_growth": {"chemical_potentials_from_elements_at_0_K_eV": {"Se": -1.45, "Cd": 0.0}, "in_equilibrium_with": ["elemental Cd", "solid CdSe from the Materials Project"], "adds_to_formation_energy_eV": 2.9}, "unpaired_electrons": {"+2": 0, "+1": 1, "0": 0, "-1": 1, "-2": 0}, "capture_of_a_carrier": {"charge_before": 1, "captures": "electron", "zero_phonon_line_eV": 1.25, "relaxation_energy_eV": 0.57, "mean_phonon_energy_meV": 22, "huang_rhys_factor": 25.9, "classical_barrier_to_nonradiative_capture_eV": 0.21, "emission_peak_if_radiative_eV": 0.69, "emission_width_at_300_K_eV": 0.41}}, "structure": {"cell": {"a": 8.391, "b": 25.18, "c": 11.857}, "sites": [["Cd", "16b", 0.0003, 0.2462, 0], ["Cd", "16b", 0.007, 0.0815, 0.5045], ["Cd", "16b", 0.0073, 0.4174, 0.5066], ["Se", "16b", 0.0007, 0.3317, 0.1283], ["S", "8a", 0, 0, 0.1292], ["S", "8a", 0, 0, 0.6293], ["S", "16b", 0.0004, 0.1656, 0.1284]], "relaxed_in": "r²SCAN+rVV10", "starting_structure": "a calculated one from the Alexandria database"}, "ground_state": {"method": "r²SCAN+rVV10", "program": "our DFT code", "energy_above_hull_meV_per_atom": 5, "magnetic_order": "none"}, "notes_on_the_results": {"notes": ["Charges from +4 to −2 were calculated, in a supercell of 72 atoms whose images lie 11.9 Å apart. There, at one mean-value k-point, away from Γ, VASP relaxed 29 defect structures with PBEsol, and then, with r²SCAN+rVV10, the best at each charge that the defect held. A relaxation stops, often at its first step in the second functional, once it is predicted to gain under 4 meV more in the first or 8 meV in the second, and that gain is counted. One that runs out of steps may have up to 50 meV left. The size correction (after Kumagai and Oba) uses a static permittivity of 9.3. Of three sites it is on the one that is lowest at a charge of +4, by 0.22 and 0.25 eV in PBEsol. Its other charges were started only there, and on another site its levels may differ.", "Aligned by the mean electrostatic potential, HSE06's valence-band top lies 0.33 eV below r²SCAN+rVV10's, and its conduction-band bottom 0.26 eV above r²SCAN+rVV10's, whose gap is 1.31 eV with the supercell's settings. Unless it is said below, a deep level stays put while those edges move, so its depth changes by that edge's shift.", "At a charge of +2, it has 2 S at 2.47 Å and 2 Se at 2.52 to 2.58 Å, where Cd had 2 S at 2.53 Å and 2 Se at 2.63 Å. At a charge of +1, with one unpaired electron and 74% of the atoms' spin on one Se and one S, it has 1 S at 2.44 Å and 2 Se at 2.50 to 2.59 Å, where Cd had 2 S at 2.53 Å and 2 Se at 2.63 Å (of which 1 S is now 3.01 Å away), and lies 0.5 Å off the site. At a charge of 0, it has 1 S at 2.48 Å and 2 Se at 2.54 to 2.57 Å, where Cd had 2 S at 2.53 Å and 2 Se at 2.63 Å (of which 1 S is now 3.36 Å away), and lies 0.9 Å off the site. At a charge of −1, with one unpaired electron and 56% of the atoms' spin on one Se, it has 1 S at 2.34 Å and 2 Se at 2.81 to 3.00 Å, where Cd had 2 S at 2.53 Å and 2 Se at 2.63 Å (of which 1 S is now 3.43 Å away), and lies 1.3 Å off the site, and one S atom has moved 0.8 Å away from the defect's site. At a charge of −2, it has 2 S at 2.39 to 2.81 Å and 2 Cd at 2.75 to 2.81 Å, where Cd had 2 S at 2.53 Å and 2 Se at 2.63 Å (of which 2 Se are now 3.46 to 3.52 Å away), and lies 1.6 Å off the site, and one S atom has moved 1.0 Å away from the defect's site.", "These energies put the crystal 5 meV per atom above its competing phases of other formulas, which is within the functional's error, so it is taken as level with them, which narrows the chemical potentials' range or fixes them.", "At a charge of +1 the defect can capture an electron from the conduction-band bottom, which frees 1.25 eV. The atoms then move, by 4.2 amu^½ Å in mass-weighted distance, and give 0.57 eV to phonons, so the emission peaks at 0.69 eV. Of that relaxation, 0.10 eV is the correction for the cell's size, mostly for the ions' polarisation beyond it. The motion and its forces are only those within the cell. By the forces that set off that motion, the phonons' mean energy is 22 meV, and so the Huang–Rhys factor is 26. That makes the band 0.26 eV wide at half its height in the cold, and 0.41 eV at 300 K. The two states' parabolas cross 0.21 eV up, which is the classical barrier to capture without light. Any error in HSE06's gap passes into these energies. Stiff modes rule the phonons' mean energy, so the Huang–Rhys factor is a lower bound. In our tests in GaN, this method's emission peaks were 0.15 to 0.9 eV too low.", "That near the conduction-band bottom, and at so high a charge, (−1/−2) may not lie in the gap at all, given the error of the correction for the cell's size.", "The level (0/−1) lies inside r²SCAN's own conduction band, and would leave the gap if it moved with that edge to HSE06's. The level (−1/−2) lies inside r²SCAN's own conduction band, and would leave the gap if it moved with that edge to HSE06's. The charge −1 is stable by only 0.07 eV, which is within this method's error, so it may not be stable at all. Only the nearest neighbours are listed, so longer bonds may be left out."], "on_the_method": {"known_error": "This sort of defect wasn't checked systematically, but donors' levels deeper than 0.1 eV were 0.4 eV from measured ones on average, and anion vacancies' 0.6 eV; formation energies were 0.5 eV off for Schottky and Frenkel pairs, nearly all in halides, and a like calculation of neutral oxygen vacancies was 0.8 eV off."}}, "run_times": {"this_property": ["Our DFT code, r²SCAN single point (24 atoms, 25 k-points): 76 s on 4 vCPUs (AMD EPYC).", "Our DFT code, r²SCAN single point (24 atoms, 75 k-points): 25 s on 16 vCPUs (AMD EPYC).", "Our DFT code, r²SCAN single point with band energies (24 atoms, 25 k-points, bands at 33 k-points): 31 s on 16 vCPUs (AMD EPYC).", "Our DFT code, r²SCAN single point with band energies (24 atoms, 25 k-points, bands at 4 k-points): 43 s on 4 vCPUs (AMD EPYC).", "Our DFT code, HSE06 single point (24 atoms, 32 k-points): 5.1 min on 32 vCPUs (AMD EPYC).", "Our DFT code, r²SCAN single point with band energies (24 atoms, 32 k-points, bands at 4 k-points): 32 s on 4 vCPUs (AMD EPYC).", "Our DFT code, r²SCAN DFPT Γ-point phonons, permittivity and Born charges with their ground state (24 atoms, 48 k-points, 160-point k-mesh for the density and further k-points of its own for the field's response): 8.0 min on 16 vCPUs (AMD EPYC).", "pydefect, finite-size charge corrections, 28 runs: 2 to 3 s each on 4 vCPUs, summing to 62 s.", "Its runs, timed or not, include those on the perfect crystal, and any on an element, but not those behind its hull of competing phases."]}}